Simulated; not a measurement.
{"formula": "Sc2Pd2Ag", "space_group": "P4/mbm", "property": "orbital make-up of the electronic states", "method": {"name": "r²SCAN, with Löwdin's projections of the states", "program": "our DFT code", "known_error": "In our tests on 61 crystals, our DFT code and VASP agreed within 0.05 eV on a centre and 1 point on a share nine times in ten, but another choice of orbitals often changes a share by 10 to 60% of itself, and typically moves a centre by 0.1 eV, or by 0.3 for an early metal's d and 0.7 for a metal's p."}, "notes": ["Our DFT code projects the states on free atoms' orbitals, made orthogonal by Löwdin's method, and our own script averages over energy, so counts and shares are approximate.", "A shell's centre is the mean energy of the middle 80% of its filled states, over all its element's atoms, and its marks are the means around their 10% and 90% points. Its count includes its share of the bonds, so a formally empty shell has one too.", "Energies are from the Fermi level, and states are counted down to −12 eV, or −17 for Sc 3d. A shell may have gaps between its marks, so its centre is a mean and needn't be a level. Weight in a distant band can pull a mark far out, and the centre too.", "Densities of states are of both spins, and are converged to about 5%, except beside narrow peaks and in dips. Those at the Fermi level are averaged over about 0.1 eV, so beside a steep edge they take in its tail.", "The rest of the states lies in shells that aren't named, such as most elements' outer s, or in no orbital, as between the atoms. Most metals' empty p shells aren't projected on, so their neighbours' counts and shares take in part of that weight.", "The d shell of Sc is wide enough to take in part of the neighbours' states, so its weight in the filled states and at the Fermi level can be too high."], "structure": {"cell": {"a": 7.425, "c": 3.34}, "sites": [["Sc", "4g", 0.1673, 0.6673, 0], ["Pd", "4h", 0.3673, 0.8673, 0.5], ["Ag", "2b", 0, 0, 0.5]], "relaxed_in": "r²SCAN", "starting_structure": "a calculated one from the Alexandria database"}, "values": {"filled_shells": {"Sc 3d": {"electrons_per_atom": 1.7, "centre_eV": -2.42, "lower_mark_eV": -4.9, "upper_mark_eV": -0.3}, "Pd 4d": {"electrons_per_atom": 9.3, "centre_eV": -3.67, "lower_mark_eV": -4.9, "upper_mark_eV": -2.6}, "Ag 4d": {"electrons_per_atom": 9.8, "centre_eV": -4.88, "lower_mark_eV": -5.4, "upper_mark_eV": -3.4}}, "states_at_the_fermi_level_per_eV_per_atom": 0.71, "mean_states_per_eV_per_atom_in_ranges_from_the_fermi_level": {"−1.5 to 0 eV": 0.43, "−0.3 to 0 eV": 0.49, "0 to 0.3 eV": 0.81, "0 to 1.5 eV": 0.83}, "shares_at_the_fermi_level_percent": {"Sc 3d": 61, "Pd 4d": 7, "Ag 4d": 1, "the rest": 31}, "states_at_the_fermi_level_per_eV_per_atom_of_its_element": {"Sc 3d": 1.09, "Pd 4d": 0.13, "Ag 4d": 0.039}}, "ground_state": {"method": "r²SCAN", "program": "our DFT code", "energy_above_hull_meV_per_atom": 29, "magnetic_order": "none"}, "notes_on_the_results": {"notes": ["Within 1.5 eV of the Fermi level the density of states, per eV and atom and averaged over about 0.1 eV, is highest (1.35) at +1.45 eV. Within 1.5 eV of the Fermi level it is lowest (0.35) at −0.55 eV."]}, "run_times": {"this_property": ["Our DFT code, r²SCAN single point with density of states (10 atoms, 275 k-points, 1,620-point k-mesh for the density of states): 20 s on 16 vCPUs (AMD EPYC)."]}}